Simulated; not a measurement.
{"property": "capture of carriers at a defect's level", "host": "rutile TiO₂", "formula": "TiO2", "space_group": "P4_2/mnm", "defect": "Ni on a site of Ti", "symbol": "Ni_Ti", "level": "(-1/-2)", "series": ["Capture at the levels of Ni_Ti in rutile TiO₂", "Capture at the (-1/-2) level of Ni_Ti in rutile TiO₂, alone and with a neighbouring defect", "Capture at the (-1/-2) level of defects on a site of Ti in rutile TiO₂", "Capture at the (-1/-2) level of Ni on a cation's site, in several hosts"], "method": "Every value is calculated by DFT, and not measured, in our plane-wave PAW DFT code. Each is under its method's name: the screened hybrid HSE06; DD-r²SCAN, which is r²SCAN with a share of 1/ε∞ = 0.143 of unscreened exact exchange; the middle-range hybrid HISS; or plain r²SCAN, whose gap is too narrow. The cell has 144 sites, on r²SCAN's lattice, with one mean-value k-point and smooth cutoffs centred on 510 eV (HSE06 and HISS) and 540 eV (DD-r²SCAN and r²SCAN). Each charge's start came from a search of many sites, shapes and spins in r²SCAN and HSE06. HSE06 relaxed those starts. To find two states that a downhill path joins, one charge's structure is then given the other charge and relaxed. Each method relaxed both states at those spins, and followed each along the line through the minima, with closed shells kept unpolarised. Lower electronic states were searched for at both minima's structures, and not at the other points. The points take a looser SCF tolerance than the default, which moved a test's energy by under 0.2 meV. Where the carrier leaves its orbital on the defect, the difference of the two curves is extended as a straight line. Levels have Kumagai and Oba's correction (Phys. Rev. B 89, 195205), and count from that method's own band edges. The ions beyond the cell are added, as a second vibration that a point charge displaces, to the relaxation energies, Huang–Rhys factors, light, barriers and cross-sections. Cross-sections follow Alkauskas, Yan and Van de Walle (Phys. Rev. B 90, 075202), on each method's anharmonic curves. All take HSE06's electron–phonon coupling with the bands within 26 meV of the edge, uncorrected for the cell's charge, and a point charge's Sommerfeld factor at HSE06's harmonic mean mass. That analysis is by our own code. There is no spin–orbit coupling, dispersion term, vibrational entropy or narrowing of the gap by vibrations.", "lab_check": {"result": "This kind missed most of the marks that were set before it was compared with measurements. Only its levels passed. The figures are HSE06's, mostly for Si, Ge and GaN, and no gate oxide or silicon nitride was checked.", "levels": "Passed in HSE06 and DD-r²SCAN, and missed in the other two. 55 of 57 were found, and missed by 0.13 eV on average (10% of the gap), and by up to 0.67. DD-r²SCAN's missed by 0.13, HISS's by 0.18 and r²SCAN's by 0.28. Differences within a host missed by 0.14 eV, which is 90% of their mean size, though those over 0.2 eV had the right sign in 93% of pairs. The only three in oxides (Ga₂O₃ and ZnO) were all about 0.4 eV too shallow (34 to 71% of their depth). HSE06's gaps of GaN and AlN are 8% too narrow, and the other hybrids' 5 to 16% too wide. Oxides' gaps may be further off.", "relaxation_energies": "Missed. 20 were too large by 0.17 eV on average (53% of the measured mean), as an offset and not a factor, and the other hybrids' were larger still. In GaN about 0.07 eV of that comes from how the measured ones are defined. Changes within a host were good to 28%, and those over 0.1 eV had the right sign in 96% of pairs. Ten phonon energies were 37% too low, largely as they leave out the ions beyond the cell.", "light": "Missed. All 16 energies were too low, by 0.45 eV on average (17%; DD-r²SCAN's missed by 12% and HISS's by 11%) and by up to 1.3 in ZnO, though changes over 0.2 eV within a host all had the right sign. Ten widths in GaN were within 11% on average, but their order was unreliable.", "cross_sections": "Missed badly. 30 of 44 got a value. The 16 that release under three times their relaxation energy were off by a median factor of 10, and by up to 10⁵. The other 14 were off by a median factor of about 6,000, and by up to 10¹⁰ or more, nearly all too low, as were all 7 at attractive centres.", "barriers": "Missed. The cross-sections' own had a value for only 11, which missed by 0.02 eV on average, or as much as their size. Of the 16 classical barriers on the curves, 8 were under 0.1 eV, and the rest were 0.12 to 2.3 eV. So a high barrier or a small cross-section here doesn't show that the real capture is slow."}, "known_error": "A random sample, of 69 levels of 25 defects, was repeated in HSE06 in a cell about twice as large, at one k-point. In gaps over 2 eV the levels moved by 0.3% of the gap on average, the relaxation energies by 1.5% of their mean and the barriers by 5% of theirs. In narrower gaps those were 1.3%, 7% and 27%, the last mostly in a few cases. Cross-sections typically moved under twofold, but at worst by over 10⁵ (in Ge). By the later, fuller set of those repeats, about one in nine distances between the minima, and one in seven Huang–Rhys factors, moved by 10% or more. Searching 26 crossings in all coordinates changed their barriers by about 20% of their mean, and lowered 5 by over 0.1 eV. In a small cell, VASP's HSE06 repeated 172 sums of the two relaxation energies to 0.3% of their mean in the wider gaps, and to 0.5% in the narrower. In one more it ended in another electronic state, and was 55% higher. A barrier that rests on an extended curve is rough. Searching 47 defects again, with three times the random moves, found a state that was over 0.1 eV lower at 5 of their 154 stable charges (3%), all in oxides.", "definitions": "Q is the mass-weighted distance along the straight line from the higher charge's minimum (x = 0) to the lower's (x = 1). A charge's relaxation energy is its energy at the other's structure above its own minimum. Its phonon energy is from the cell's curvature along Q about that minimum, and its Huang–Rhys factor counts the phonons in its relaxation. A barrier on the curves is the least classical energy at which the two states meet, with the carrier at its band's edge. Tunnelling or a crossing off the line can make a real activation energy far lower, and a repulsive centre's field adds to it. Marcus's is (released − λ)²/4λ, for the mean relaxation energy λ, where the two are within twofold. A capture is inverted if it releases more than the final charge's relaxation energy. Light's energies are vertical ones, between the level and that band's edge. They're given where they lie in the gap and both charges keep the carrier on the defect, and don't show that it glows. A width is at half height, for a Gaussian. It takes one vibration along the line for all those in the cell, and so is narrower than they would give wherever soft and stiff ones both take part. A cross-section is for direct capture by many phonons alone, into one final structure, and is the coefficient over √(3kT/m), with the density-of-states mass. It leaves out capture through excited or hydrogen-like states, other vibrations, Auger capture and light, so a real one can be far larger. The carrier is taken to be in its band, though many oxides trap holes by themselves. A host's atom between the sites, with an empty site beside it, has sometimes just swung aside by about 1 Å, with its bonds whole. A small v is a vacancy.", "notes_with_values_in_HSE06_unless_they_name_another_method": ["This host has a very soft polar vibration, so its values depend more than most on the cell and the lattice.", "In this host HSE06 traps a hole with no defect, about 0.23 eV from its band's edge, and an electron about 0.21 eV from its own. So a defect binds one only by as much as its level is deeper than that.", "Some of these results are doubtful; see the notes after them."], "band_gap_eV": {"HSE06": 3.42, "DD-r²SCAN": 3.47, "HISS": 4.16, "r²SCAN": 2.22}, "level_above_valence_band_eV": {"HSE06": 0.82, "DD-r²SCAN": 0.84, "HISS": 1.05, "r²SCAN": 0.58}, "distance_between_the_minima_u½Å": {"HSE06": 2.7, "DD-r²SCAN": 2.37, "HISS": 2.25, "r²SCAN": 1.74}, "longest_move_of_an_atom_Å": {"HSE06": 0.15, "DD-r²SCAN": 0.14, "HISS": 0.16, "r²SCAN": 0.12}, "part_of_each_relaxation_energy_from_ions_beyond_the_cell_eV": 0.26, "states": [{"charge": -1, "net_spin_μB": 1, "structure_in_HSE06": "One Ni lies on a 6-fold site of Ti, with 6 O at 1.91 to 2.05 Å.", "relaxation_energy_eV": {"HSE06": 1.07, "DD-r²SCAN": 0.99, "HISS": 1.22, "r²SCAN": 0.84}, "phonon_energy_meV": {"HSE06": 34, "DD-r²SCAN": 36, "HISS": 43, "r²SCAN": 43}, "Huang_Rhys_factor": {"HSE06": 27.0, "DD-r²SCAN": 23.0, "HISS": 25.0, "r²SCAN": 16.0}}, {"charge": -2, "net_spin_μB": 2, "structure_in_HSE06": "One Ni lies on a 6-fold site of Ti, with 6 O at 2.04 to 2.05 Å.", "relaxation_energy_eV": {"HSE06": 1.22, "DD-r²SCAN": 1.15, "HISS": 1.39, "r²SCAN": 0.95}, "phonon_energy_meV": {"HSE06": 34, "DD-r²SCAN": 37, "HISS": 44, "r²SCAN": 44}, "Huang_Rhys_factor": {"HSE06": 31.0, "DD-r²SCAN": 27.0, "HISS": 29.0, "r²SCAN": 18.0}}], "electron_capture": {"reaction": "Ni_Ti(-1) + e⁻ → Ni_Ti(-2)", "centre": "repulsive", "energy_released_eV": {"HSE06": 2.6, "DD-r²SCAN": 2.63, "HISS": 3.1, "r²SCAN": 1.63}, "Marcus's_barrier_eV": {"HSE06": 0.46, "DD-r²SCAN": 0.56, "HISS": 0.62, "r²SCAN": 0.15}, "emitted_light_eV": {"HSE06": 1.39, "DD-r²SCAN": 1.47, "HISS": 1.71, "r²SCAN": 0.68}, "its_width_at_0_K_eV": {"HSE06": 0.56, "DD-r²SCAN": 0.57, "HISS": 0.65}, "direct_multiphonon_cross_section_at_300_K_cm²": {"HSE06": 3.9e-19, "DD-r²SCAN": 1.2e-19, "HISS": 4.4e-20, "r²SCAN": 1.6e-16}, "its_range_among_the_hybrids_in_decades": 0.9, "in_HSE06": {"coupling_eV_per_u½Å": 0.021, "coupling_taken_at": "Ni_Ti(-2)", "Sommerfeld_factor_at_300_K": 0.88, "coefficient_at_300_K_cm³_per_s": 4.9e-12, "cross_section_cm²": {"150 K": 9.2e-20, "450 K": 1.7e-18}, "its_activation_energy_near_300_K_eV": 0.08}}, "hole_capture": {"reaction": "Ni_Ti(-2) + h⁺ → Ni_Ti(-1)", "centre": "attractive", "energy_released_eV": {"HSE06": 0.82, "DD-r²SCAN": 0.84, "HISS": 1.05, "r²SCAN": 0.58}, "barrier_rests_on_an_extended_curve_in": "r²SCAN", "barrier_on_the_curves_eV": {"HSE06": 0.02, "DD-r²SCAN": 0.01, "HISS": 0.01, "r²SCAN": 0.03}, "Marcus's_barrier_eV": {"HSE06": 0.02, "DD-r²SCAN": 0.01, "HISS": 0.01, "r²SCAN": 0.03}, "absorbed_light_that_frees_the_carrier_eV": {"HSE06": 2.03, "DD-r²SCAN": 2.0, "HISS": 2.45, "r²SCAN": 1.54}, "doubts_on_the_cross_section": "The coupling along the line is very weak, as it is where symmetry forbids it, so other vibrations, or a band just past the edge, may carry the capture. An attractive centre often captures much faster through its hydrogen-like states.", "direct_multiphonon_cross_section_at_300_K_cm²": {"HSE06": 1.8e-18, "DD-r²SCAN": 2.3e-18, "HISS": 1.8e-18, "r²SCAN": 6e-19}, "its_range_among_the_hybrids_in_decades": 0.1, "in_HSE06": {"coupling_eV_per_u½Å": 0.0003, "coupling_taken_at": "Ni_Ti(-1)", "Sommerfeld_factor_at_300_K": 1.6, "coefficient_at_300_K_cm³_per_s": 1.3e-11, "cross_section_cm²": {"150 K": 3.1e-18, "450 K": 1.3e-18}, "its_activation_energy_near_300_K_eV": -0.02}}, "agreement_between_methods": {"the_level_lies": {"in the gap's lower half": "HSE06, DD-r²SCAN, HISS and r²SCAN"}, "the_lower_barrier_on_the_curves_is": {"the hole's": "HSE06, DD-r²SCAN, HISS and r²SCAN"}, "the_electron's_capture_is": {"inverted": "HSE06, DD-r²SCAN, HISS and r²SCAN"}, "the_hole's_capture_is": {"not inverted": "HSE06, DD-r²SCAN, HISS and r²SCAN"}, "range_of_λ_among_the_hybrids_as_percent_of_its_mean": 20}, "atoms_in_HSE06": {"orbital_that_takes_the_carrier": "By Löwdin's projections at x = 0.5 and one k-point, which can make like atoms differ, it has 41% on Ni1 (mostly d), 12% on O2 (mostly p), 12% on O4 (mostly p), 12% on O1 (mostly p) and 11% on O3 (mostly p), and 1% on the half of the atoms that is furthest from the defect.", "bonds_and_near_distances_that_change_most_Å_from_-1_to_-2": ["Ti1–O2 2.058 → 1.850", "Ti2–O1 2.058 → 1.874", "Ti1–O8 1.924 → 2.082", "O1–Ni1 1.907 → 2.053", "Ti3–O7 1.921 → 2.066", "O2–Ni1 1.908 → 2.052"], "columns": "atom | place at x = 0, in Å from the defect's middle | move to x = 1, in Å | moments at x = 0 and 1, in μB | Bader charges likewise", "nearest_atoms": ["Ni1 | 0.00 0.00 0.00 | 0.00 0.01 0.00 | 0.94 1.71 | 1.57 1.39", "O1 | 0.88 -0.89 -1.44 | 0.05 -0.05 -0.13 | -0.03 0.04 | -1.13 -1.19", "O2 | -0.89 0.88 1.44 | -0.05 0.06 0.13 | -0.03 0.04 | -1.13 -1.19", "O3 | -0.88 0.88 -1.45 | -0.05 0.06 -0.12 | -0.03 0.04 | -1.14 -1.19", "O4 | 0.88 -0.88 1.45 | 0.05 -0.05 0.12 | -0.03 0.04 | -1.14 -1.19", "O5 | 1.45 1.45 0.00 | -0.01 0.00 0.00 | 0.05 0.02 | -1.15 -1.17", "O6 | -1.45 -1.45 0.00 | 0.01 0.01 0.00 | 0.05 0.02 | -1.15 -1.17", "Ti1 | -2.35 2.33 1.46 | 0.11 -0.09 -0.01 | 0.00 0.01 | 2.45 2.44", "Ti2 | 2.31 -2.37 -1.46 | -0.08 0.09 0.00 | 0.00 0.01 | 2.45 2.44", "O7 | 0.89 -0.89 4.43 | -0.01 0.01 0.02 | 0.00 0.00 | -1.23 -1.23", "O8 | -3.70 3.70 1.47 | -0.01 0.01 0.01 | 0.00 0.00 | -1.24 -1.23", "Ti3 | 2.30 -2.20 4.43 | 0.08 -0.11 0.02 | 0.00 0.00 | 2.45 2.44"]}, "curves_in_HSE06": {"columns": "x | Q in u½Å | the cell's energy in eV above its own minimum, of Ni_Ti(-1) | of Ni_Ti(-2). Brackets mark a point that the curve leaves out, as one charge's electrons are changing their state there or before it, and a dash one that wasn't obtained.", "points": ["-1.37 | -3.70 | 2.642 | –", "-1.06 | -2.86 | 1.437 | (3.992)", "-0.74 | -1.99 | 0.634 | 3.040", "-0.39 | -1.06 | 0.165 | 1.895", "0.00 | 0.00 | 0.000 | 0.959", "0.25 | 0.67 | 0.058 | 0.540", "0.50 | 1.35 | 0.222 | 0.243", "0.75 | 2.02 | 0.479 | 0.062", "1.00 | 2.70 | 0.818 | 0.000", "1.38 | 3.71 | (1.034) | 0.156", "1.73 | 4.67 | – | 0.628", "2.06 | 5.57 | – | 1.432", "2.39 | 6.44 | – | 2.635"]}, "host_crystal": {"primitive_cell_Å": ["0.0000 0.0000 2.9532", "4.5962 0.0000 0.0000", "0.0000 4.5962 0.0000"], "supercell_matrix": [[3, 0, 2], [-3, 2, 0], [-3, 0, 2]], "nearest_image_Å": 12.8, "means_over_directions_in_r²SCAN": {"optical_permittivity": 7.0, "static_permittivity": 562.0, "mean_longitudinal_optical_phonon_meV": 95}, "masses_of_one_band_and_valley_in_HSE06": {"electron": {"density_of_states": 0.89, "harmonic_mean": 0.84}, "hole": {"density_of_states": 2.6, "harmonic_mean": 2.6}}}, "notes_on_the_results": {"notes_with_values_in_HSE06_unless_they_name_another_method": ["In r²SCAN the curves leave out one or more points at or between the minima, from where the energy or slope breaks from their trend, so barriers beyond that are less sure."]}, "run_times": ["HSE06 relaxation and search for lower electronic states in our DFT code, 3 runs (144 atoms): 38 to 65 s each on one H100.", "HSE06 in our DFT code: both charges' relaxations, the points of both curves, and the searches for lower electronic states (144 atoms): 230 s on one H100.", "HSE06 relaxation of the perfect supercell, and band edges in the primitive cell, in our DFT code (144 atoms): 18 s on one H200.", "HSE06 electron–phonon couplings with the band edges in our DFT code (144 atoms): 160 s on one H100.", "DD-r²SCAN in our DFT code: both charges' relaxations, the points of both curves, and the searches for lower electronic states (144 atoms): 244 s on one H100.", "DD-r²SCAN relaxation of the perfect supercell, and band edges in the primitive cell, in our DFT code (144 atoms): 30 s on one H200.", "HISS in our DFT code: both charges' relaxations, the points of both curves, and the searches for lower electronic states (144 atoms): 366 s on one H100.", "HISS relaxation of the perfect supercell, and band edges in the primitive cell, in our DFT code (144 atoms): 29 s on one H100.", "r²SCAN in our DFT code: both charges' relaxations, the points of both curves, and the searches for lower electronic states (144 atoms): 1,065 s on 32 vCPUs (AMD EPYC 9755).", "r²SCAN relaxation of the perfect supercell, and band edges in the primitive cell, in our DFT code (144 atoms): 14 s on 32 vCPUs (AMD EPYC)."]}